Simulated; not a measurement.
{"formula": "La2ZnTi2O8", "space_group": "P-4m2", "property": "Seebeck coefficient against doping and temperature", "of": {"carriers": "electrons"}, "method": {"name": "Boltzmann equation at a constant relaxation time, on HSE06's bands with spin–orbit coupling, as our own script fitted them to its levels and r²SCAN's", "program": "The DFT code and BoltzTraP2 26.3.1", "known_error": "In our only tests with gaps over 1 eV in r²SCAN, on three oxides and TiCoSb, whose gaps reach 2.2 eV, it fell short of all 14 measured coefficients, typically by a third. Our checks add no k-points between the lines that a note describes, so a value can occasionally be off by several times what they show, above all where many bands cross near an edge, as in a supercell."}, "notes": ["Each mass is that of one parabolic band with as many electrons and the same conductivity or Seebeck coefficient.", "While one sign of carrier conducts, the coefficient depends on how the relaxation time changes with energy, and not on its length. The second set of values has scattering in proportion to the density of states, which in doped crystals missed measurements by more, nearly always falling short, and sometimes had the wrong sign.", "The highest power factor is sought among the dopings of 10¹⁷ to 10²¹ per cm³ that give the coefficient the carriers' own sign, and leave the Fermi level within 0.5 eV of the gap.", "Doping only moves the Fermi level in the static crystal's bands, which is crude at 10²¹ per cm³. Phonon drag and polarons are left out, and whether the crystal can be so doped or so heated isn't calculated.", "The remaining notes are on the crystal's structure and ground state.", "The gap in r²SCAN is typically 20 to 30% too narrow, by our tests."], "caution": "Some of these results are doubtful; see the notes after them.", "structure": {"cell": {"a": 3.69, "c": 12.695}, "sites": [["La", "2g", 0, 0.5, 0.3844], ["Zn", "1a", 0, 0, 0], ["Ti", "2g", 0, 0.5, 0.7942], ["O", "2e", 0, 0, 0.2454], ["O", "2f", 0.5, 0.5, 0.2502], ["O", "2g", 0, 0.5, 0.5741], ["O", "2g", 0, 0.5, 0.9353]], "relaxed_in": "r²SCAN", "starting_structure": "a calculated one from the Materials Project"}, "values": {"net_doping_per_cm3": [1e+18, 1e+19, 1e+20, 1e+21], "seebeck_coefficient_microvolt_per_K": {"300 K": [-566, -368, -171, -29], "600 K": [-627, -428, -230, -57], "900 K": [-662, -464, -266, -81]}, "seebeck_coefficient_with_scattering_by_density_of_states_microvolt_per_K": {"300 K": [-563, -365, -168, -25], "600 K": [-621, -422, -224, -48], "900 K": [-653, -455, -256, -66]}, "seebeck_coefficient_by_axis_microvolt_per_K": {"a": {"300 K": [-566, -368, -171, -29], "600 K": [-627, -428, -230, -57], "900 K": [-662, -464, -266, -81]}, "c": {"300 K": [null, null, null, null], "600 K": [null, null, null, null], "900 K": [null, null, null, null]}}, "conductivity_over_relaxation_time_1e18_per_ohm_m_s": {"300 K": [0.032, 0.32, 3.1, 27], "600 K": [0.031, 0.31, 3.0, 27], "900 K": [0.029, 0.29, 2.9, 26]}, "conductivity_over_relaxation_time_by_axis_1e18_per_ohm_m_s": {"a": {"300 K": [0.048, 0.48, 4.7, 41], "600 K": [0.046, 0.46, 4.5, 41], "900 K": [0.044, 0.44, 4.4, 40]}, "c": {"300 K": [null, null, null, null], "600 K": [null, null, null, null], "900 K": [null, null, null, null]}}, "fermi_level_above_the_conduction_band_bottom_eV": {"300 K": [-0.12, -0.06, 0.01, 0.24], "600 K": [-0.27, -0.15, -0.02, 0.24], "900 K": [-0.44, -0.27, -0.07, 0.23]}, "conductivity_mass_in_electron_masses": {"300 K": [0.89, 0.89, 0.9, 1.0], "600 K": [0.92, 0.92, 0.93, 1.0], "900 K": [0.96, 0.96, 0.97, 1.1]}, "seebeck_mass_in_electron_masses": {"300 K": [1.8, 1.7, 1.6, 0.96], "600 K": [1.4, 1.4, 1.3, 0.96], "900 K": [1.2, 1.2, 1.2, 0.94]}, "highest_power_factor_over_relaxation_time_1e10_W_per_m_K2_s": {"300 K": 9.2, "600 K": 18, "900 K": 26}, "doping_at_that_power_factor_per_cm3": {"300 K": 1e+20, "600 K": 2e+20, "900 K": 3e+20}, "seebeck_coefficient_at_that_power_factor_microvolt_per_K": {"300 K": -168, "600 K": -169, "900 K": -172}, "gap_of_these_bands_eV": 3.94}, "ground_state": {"method": "r²SCAN", "program": "dft", "energy_above_hull_meV_per_atom": 90, "magnetic_order": "none"}, "notes_on_the_results": {"notes": ["The bands are r²SCAN's, corrected by a fit to HSE06's own levels at 40 k-points. Near the edges the fit misses a point that is left out of it by about 6 meV, on average.", "The bands have a gap of 3.94 eV, against a gap of 2.74 eV in r²SCAN with spin–orbit coupling. HSE06 places f bands only roughly, so these results would be unreliable if the narrow f bands of La lay near a band edge, which this calculation doesn't tell.", "The sums count the calculated bands' states within 1.2 eV of the band edges, with BoltzTraP2's limit on the Fermi function's argument (fd._FD_XMAX) set to 60. For the second set, our script finds the mean squared velocity at each energy in bins of 0.005 meV, on up to eight randomly shifted k-meshes.", "BoltzTraP2 interpolated the bands from 468 k-points that symmetry leaves distinct, and misses further points near the edges by about 1 meV. The crystal's lattice planes lie up to 12.7 Å apart, so each k-point near a band edge was put on a line of 16 across the zone, at right angles to those planes. As a check, the sums were repeated with lines of half as many, and with a Fourier series that is smoother from one line to the next, each time with other random shifts. That changes the given tables of Seebeck coefficients and conductivities by 4% or less, with a coefficient's size taken as at least 86 μV/K and at most 500. Any that it changes by over 5%, or doesn't give, is null, as is an axis's coefficient wherever its conductivity is. So is any mass or power factor that rests on one, or itself changes by over 10%, or whose best doping isn't settled. The values along an axis are null wherever it conducts under 2% as well as the best, since the fit's errors of a few meV can exceed the bands' own dispersion along it.", "The values without an axis are for grains of all orientations side by side. It can conduct under 5% as well along c as it does at best, so the coefficient there is of little use."]}, "run_times": {"this_property": ["r²SCAN+SOC single point with band energies, 4 runs (13 atoms, 50 k-points): from 6 s (bands at 10 k-points) to 46 s (bands at 96 k-points) on 16 vCPUs, summing to 1.8 min.", "r²SCAN+SOC single point with band energies (13 atoms, 50 k-points, bands at 8 k-points): 81 s on 4 vCPUs (Intel Xeon).", "Gaussian-process model of a hybrid's correction to the bands, 3 runs: 2 to 3 s each on 4 vCPUs (Intel Xeon), summing to 7 s.", "HSE06+SOC single point with band energies, 2 runs (13 atoms, 36 k-points, light settings): 2.2 min (bands at 12 k-points) and 7.8 min (bands at 18 k-points) on 16 vCPUs (Intel Xeon).", "r²SCAN+SOC single point with band energies, 3 runs (13 atoms, 50 k-points, bands at 112 k-points): 46 to 52 s each on 16 vCPUs (Intel Xeon), summing to 2.4 min.", "BoltzTraP2, band interpolation and Boltzmann transport, 3 runs (13 atoms, 24 bands): from 56 s (256 irreducible k-points) to 78 s (468 irreducible k-points) on 4 vCPUs (Intel Xeon), summing to 3.4 min.", "Together these used 4.1 vCPU-hours."]}}